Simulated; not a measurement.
{"formula": "BaAg2SnSe2S2", "space_group": "C2", "property": "Raman spectrum", "method": {"name": "harmonic modes at Γ, from force constants by displacements in r²SCAN+rVV10, and Born charges and Raman tensors by perturbation theory in r²SCAN, with Placzek's formula for a powder's areas at 532 nm and 300 K, off resonance", "program": "The DFT code, with our own scripts for the modes, their symmetries and their areas", "known_error": "In our tests on 40 insulators, half of 110 measured Raman lines were met within 1.4%, and nine in ten within 7%; the line of largest area was the one that is measured strongest in 8 of 10 crystals (whose spectra we took from memory), and no efficiency was set against a measured one."}, "notes": ["Strongest means of largest area. Widths aren't calculated, and a narrow line may stand taller.", "Only a few kinds of bond are examined in naming a mode's motion, so it may also stretch others.", "The values leave out spin–orbit coupling.", "The remaining notes are on the crystal's structure and ground state.", "r²SCAN+rVV10 puts Cu's and Ag's filled d levels too high, so such a compound's gap is typically 0.6 to 1.1 eV too narrow, and can close."], "caution": "Some of these results are doubtful; see the notes after them.", "values": {"lines_allowed_by_symmetry": 21, "strongest_line_cm-1": 220, "strongest_line_percent_of_area": 27, "strongest_line_efficiency_1e-9_per_cm_per_sr": 3600, "total_efficiency_1e-9_per_cm_per_sr": 13000, "lines": [{"frequency_cm-1": 39, "symmetry": "B", "area_percent_of_strongest": null, "kinetic_energy_and_motion": "Ag 46%, Ba 33%, Se 19%"}, {"frequency_cm-1": 48, "symmetry": "A", "area_percent_of_strongest": null, "kinetic_energy_and_motion": "Ag 56%, Ba 19%"}, {"frequency_cm-1": 49, "symmetry": "B", "area_percent_of_strongest": null, "kinetic_energy_and_motion": "Ag 66%, Ba 20%"}, {"frequency_cm-1": 54, "symmetry": "B", "area_percent_of_strongest": 38, "kinetic_energy_and_motion": "Ag 58%, Ba 19%"}, {"frequency_cm-1": 61, "symmetry": "A", "area_percent_of_strongest": 26, "kinetic_energy_and_motion": "Ag 78%"}, {"frequency_cm-1": 66, "symmetry": "A", "area_percent_of_strongest": 5, "kinetic_energy_and_motion": "Ag 51%, Ba 19%, Se 16%"}, {"frequency_cm-1": 77, "symmetry": "A", "area_percent_of_strongest": 13, "kinetic_energy_and_motion": "Ag 40%, Sn 25%, Se 23%"}, {"frequency_cm-1": 89, "symmetry": "B", "area_percent_of_strongest": 4, "kinetic_energy_and_motion": "Ba 40%, Sn 28%, Se 23%"}, {"frequency_cm-1": 109, "symmetry": "B", "area_percent_of_strongest": 11, "kinetic_energy_and_motion": "Sn 45%, Ba 17%"}, {"frequency_cm-1": 114, "symmetry": "A", "area_percent_of_strongest": 2, "kinetic_energy_and_motion": "Se 77%, Ba 22%"}, {"frequency_cm-1": 120, "symmetry": "B", "area_percent_of_strongest": 4, "kinetic_energy_and_motion": "Se 52%, Ba 24%, S 16%"}, {"frequency_cm-1": 145, "symmetry": "A", "area_percent_of_strongest": 5, "kinetic_energy_and_motion": "S 72%, Se 19%"}, {"frequency_cm-1": 156, "symmetry": "B", "area_percent_of_strongest": 8, "kinetic_energy_and_motion": "S 57%, Se 21%"}, {"frequency_cm-1": 159, "symmetry": "A", "area_percent_of_strongest": 32, "kinetic_energy_and_motion": "Se 44%, S 39%, Ag 15%"}, {"frequency_cm-1": 168, "symmetry": "B", "area_percent_of_strongest": 9, "kinetic_energy_and_motion": "Se 50%, Ag 23%, S 22%"}, {"frequency_cm-1": 220, "symmetry": "A", "area_percent_of_strongest": 100, "kinetic_energy_and_motion": "Se 69%, Sn 24%"}, {"frequency_cm-1": 236, "symmetry": "B", "area_percent_of_strongest": 7, "kinetic_energy_and_motion": "Se 48%, Sn 35%"}, {"frequency_cm-1": 245, "symmetry": "A", "area_percent_of_strongest": 25, "kinetic_energy_and_motion": "S 71%, Ag 21%; stretches Ag–S"}, {"frequency_cm-1": 252, "symmetry": "B", "area_percent_of_strongest": 16, "kinetic_energy_and_motion": "S 69%; stretches Ag–S"}, {"frequency_cm-1": 334, "symmetry": "A", "area_percent_of_strongest": 54, "kinetic_energy_and_motion": "S 87%; stretches Sn–S"}, {"frequency_cm-1": 344, "symmetry": "B", "area_percent_of_strongest": 10, "kinetic_energy_and_motion": "S 80%, Sn 20%; stretches Sn–S"}], "optical_modes_by_where_symmetry_allows_them": {"Raman and infrared": "10A + 11B"}, "mean_electronic_permittivity": 6.66}, "structure": {"cell": {"a": 10.749, "b": 7.295, "c": 7, "beta": 130.13}, "sites": [["Ag", "4c", 0.183, 0, 0.1677], ["Ba", "2a", 0, 0.4966, 0], ["Sn", "2b", 0, 0.0166, 0.5], ["Se", "4c", 0.1719, 0.8072, 0.465], ["S", "4c", 0.1713, 0.2009, 0.8723]], "relaxed_in": "r²SCAN+rVV10", "starting_structure": "a calculated one from the Open Quantum Materials Database"}, "ground_state": {"method": "r²SCAN+rVV10", "program": "dft", "energy_above_hull_meV_per_atom": 4, "magnetic_order": "none"}, "notes_on_the_results": {"notes": ["Its lines under 50 cm⁻¹ aren't counted among the strongest, in the shares or in the efficiencies. They lie close to the laser's own line, and their areas go nearly as the inverse square of an unsure frequency. As calculated, and in percent of the strongest line above 50 cm⁻¹, those areas are 13 at 39, 2 at 48 and 8 at 49 cm⁻¹.", "In the vibration at 220 cm⁻¹, with the largest move of an atom taken as 0.1 Å, the first-order changes of length include −0.01 to +0.05 Å for Ag–S (2.47 to 2.80 Å long, and changing most at 2.47), −0.14 Å for Sn–Se (2.53 Å long), +0.01 to +0.03 Å for Ag–Se (2.58 to 2.98 Å long, and changing most at 2.98), −0.01 to +0.02 Å for Ba–S (3.31 to 3.38 Å long, and changing most at 3.31) and −0.01 to +0.06 Å for Ba–Se (3.37 Å long).", "With a least direct gap of only 0.89 eV in r²SCAN+rVV10, the Raman strengths are rough, and in our test a gap of 1.2 eV gave ZnO the wrong strongest line. They grow fast as a gap narrows, so any error in the gap shows in them, and a laser of 2.33 eV that is near the real gap, or above it, gives other strengths, by resonance.", "Polar modes are given at their transverse frequencies, with only the Raman area that is scattered within about 15 cm⁻¹ of those. Their longitudinal and oblique waves scatter at other frequencies, up to 361 cm⁻¹, and are left out of the lines, the total and the shares.", "A separate calculation of its harmonic spectrum, by frozen waves, found no imaginary mode at its own wavevectors."]}, "run_times": {"this_property": ["r²SCAN+rVV10 finite-difference Γ-point phonons with their ground state (8 atoms, 108 k-points): 1.8 min on 16 vCPUs (AMD EPYC).", "r²SCAN DFPT permittivity and Born charges with their ground state (8 atoms, 108 k-points, further k-points of its own for the field's response): 39 s on 16 vCPUs (AMD EPYC).", "r²SCAN DFPT Raman tensors and χ⁽²⁾ with their ground state (8 atoms, 4×4×4 k-mesh, 294-point k-mesh for the density and further k-points of its own for the field's response): 6.1 min on 16 vCPUs (AMD EPYC).", "Together these used 2.3 vCPU-hours."]}}